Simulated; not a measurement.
{"series": "on β-Si₃N₄(0001) with 6.0 NH₂ and 6.0 NH per nm²: MCl₃ binds at N–H and loses Cl as HCl", "what_changes": "the central atom M", "about": "These values are gathered from the members' own records, and the series may have further members that aren't given here. A pair of members is compared in the methods that have both. The methods disagree on it if two put it in opposite orders, each by more than any stated margin, and it's otherwise too close to tell if one is within that margin. Signs are counted likewise. A percentage is null where the mean size is within the margin. Agreement between methods doesn't show that they're right.", "quantities": [{"quantity": "the barrier from the lowest earlier minimum on the surface to the saddle, in eV", "methods_and_checks": ["Plane-wave PAW DFT on slabs in the DFT code, with no zero-point terms. A learned potential proposed the structures, r²SCAN+rVV10 converged them, and any other method is a single point on those. This sort of step missed our check against measurements. Against 4 measured apparent activation energies, of silanes with silica's OH and of water with Al–CH₃, with zero-point terms added, r²SCAN+rVV10 was off by 0.27 eV on average (31% of their mean size), and too low in 2. On the same structures the error was 0.26 eV (30%) in HSE06-D3(BJ), 0.28 eV (33%) in rev-vdW-DF2, 0.48 eV (56%) in RPBE. Of 5 differences over 0.3 eV between those cases, r²SCAN+rVV10 had the right sign in 3, and was off by 0.45 eV (55%) on average. One reference was measured in supercritical CO₂, and one is our slope through two measured rates. No barrier of a metal precursor, or on a nitride, was checked. As a rough test of energies, one molecule's ligand exchanges in r²SCAN+rVV10 released this share of a whole cycle's measured heat, which includes the film's condensation: 72% for Al₂O₃. RPBE has no dispersion term, so can put a state that dispersion binds, as it does a large adsorbed molecule, far too high. The methods' agreement is therefore also counted without it. A value “on a cluster” is a hybrid's on the slab, corrected to the named method on a cluster that is cut from it, and so isn't independent of that hybrid's."], "members": [{"member": "Al (monomer)", "note": "Its own record lists a doubt. Its saddle is very loose, or another motion's.", "r²SCAN+rVV10": 1.41, "CCSD(T) on a cluster": 1.42, "HSE06-D3(BJ)": 1.39, "rev-vdW-DF2": 1.34, "RPBE": 1.52, "ωB97M-V": 1.39}, {"member": "B", "note": "Its own record lists a doubt. Its saddle is very loose, or another motion's.", "r²SCAN+rVV10": 0.91, "CCSD(T) on a cluster": 1.08, "HSE06-D3(BJ)": 0.92, "rev-vdW-DF2": 0.85, "RPBE": 0.73, "ωB97M-V": 0.99}, {"member": "Sb", "note": "The path rises with no saddle."}], "agreement": {"margin": 0.03, "all methods but CCSD(T) on a cluster and RPBE": {"on_each_member's_sign": {"agree": 2, "disagree": 0}, "on_each_pair's_order": {"agree": 1, "disagree": 0}}, "all methods": {"on_each_member's_sign": {"agree": 2, "disagree": 0}, "on_each_pair's_order": {"agree": 1, "disagree": 0}}, "HSE06-D3(BJ) against r²SCAN+rVV10": {"on_each_member's_sign": {"agree": 2, "disagree": 0}, "on_each_pair's_order": {"agree": 1, "disagree": 0}, "mean_difference": -0.005, "mean_absolute_difference_as_percent_of_the_mean_size": 1.3, "mean_absolute_difference_in_changes_between_members_as_percent_of_their_mean_size": 6.0}, "rev-vdW-DF2 against r²SCAN+rVV10": {"on_each_member's_sign": {"agree": 2, "disagree": 0}, "on_each_pair's_order": {"agree": 1, "disagree": 0}, "mean_difference": -0.065, "mean_absolute_difference_as_percent_of_the_mean_size": 5.6, "mean_absolute_difference_in_changes_between_members_as_percent_of_their_mean_size": 2.0}, "ωB97M-V against r²SCAN+rVV10": {"on_each_member's_sign": {"agree": 2, "disagree": 0}, "on_each_pair's_order": {"agree": 1, "disagree": 0}, "mean_difference": 0.03, "mean_absolute_difference_as_percent_of_the_mean_size": 4.3, "mean_absolute_difference_in_changes_between_members_as_percent_of_their_mean_size": 20.0}, "CCSD(T) on a cluster against r²SCAN+rVV10": {"on_each_member's_sign": {"agree": 2, "disagree": 0}, "on_each_pair's_order": {"agree": 1, "disagree": 0}, "mean_difference": 0.09, "mean_absolute_difference_as_percent_of_the_mean_size": 7.8, "mean_absolute_difference_in_changes_between_members_as_percent_of_their_mean_size": 32.0}, "RPBE against r²SCAN+rVV10": {"on_each_member's_sign": {"agree": 2, "disagree": 0}, "on_each_pair's_order": {"agree": 1, "disagree": 0}, "mean_difference": -0.035, "mean_absolute_difference_as_percent_of_the_mean_size": 12.5, "mean_absolute_difference_in_changes_between_members_as_percent_of_their_mean_size": 58.0}}}, {"quantity": "the largest rise on the whole way from the reactants to the products, any desorption included, in eV", "methods_and_checks": ["Plane-wave PAW DFT on slabs in the DFT code, with no zero-point terms. A learned potential proposed the structures, r²SCAN+rVV10 converged them, and any other method is a single point on those. This sort of step missed our check against measurements. Against 4 measured apparent activation energies, of silanes with silica's OH and of water with Al–CH₃, with zero-point terms added, r²SCAN+rVV10 was off by 0.27 eV on average (31% of their mean size), and too low in 2. On the same structures the error was 0.26 eV (30%) in HSE06-D3(BJ), 0.28 eV (33%) in rev-vdW-DF2, 0.48 eV (56%) in RPBE. Of 5 differences over 0.3 eV between those cases, r²SCAN+rVV10 had the right sign in 3, and was off by 0.45 eV (55%) on average. One reference was measured in supercritical CO₂, and one is our slope through two measured rates. No barrier of a metal precursor, or on a nitride, was checked. As a rough test of energies, one molecule's ligand exchanges in r²SCAN+rVV10 released this share of a whole cycle's measured heat, which includes the film's condensation: 72% for Al₂O₃. RPBE has no dispersion term, so can put a state that dispersion binds, as it does a large adsorbed molecule, far too high. The methods' agreement is therefore also counted without it. A value “on a cluster” is a hybrid's on the slab, corrected to the named method on a cluster that is cut from it, and so isn't independent of that hybrid's."], "members": [{"member": "Al (monomer)", "note": "Its own record lists a doubt.", "r²SCAN+rVV10": 1.78, "CCSD(T) on a cluster": 1.75, "HSE06-D3(BJ)": 1.76, "rev-vdW-DF2": 1.66, "RPBE": 1.52, "ωB97M-V": 1.74}, {"member": "B", "note": "Its own record lists a doubt. Its saddle is very loose, or another motion's.", "r²SCAN+rVV10": 0.91, "CCSD(T) on a cluster": 1.08, "HSE06-D3(BJ)": 0.92, "rev-vdW-DF2": 0.85, "RPBE": 0.73, "ωB97M-V": 0.99}, {"member": "Sb", "note": "No saddle was found. Its own record lists a doubt. Its path starts with one bond already parted, for which no saddle was located.", "r²SCAN+rVV10": 1.65, "CCSD(T) on a cluster": 1.5, "HSE06-D3(BJ)": 1.59, "rev-vdW-DF2": 1.6, "RPBE": 1.27, "ωB97M-V": 1.57}], "agreement": {"margin": 0.03, "all methods but CCSD(T) on a cluster and RPBE": {"on_each_member's_sign": {"agree": 3, "disagree": 0}, "on_each_pair's_order": {"agree": 3, "disagree": 0}}, "all methods": {"on_each_member's_sign": {"agree": 3, "disagree": 0}, "on_each_pair's_order": {"agree": 3, "disagree": 0}}, "HSE06-D3(BJ) against r²SCAN+rVV10": {"on_each_member's_sign": {"agree": 3, "disagree": 0}, "on_each_pair's_order": {"agree": 3, "disagree": 0}, "mean_difference": -0.0233, "mean_absolute_difference_as_percent_of_the_mean_size": 2.1, "mean_absolute_difference_in_changes_between_members_as_percent_of_their_mean_size": 8.0}, "rev-vdW-DF2 against r²SCAN+rVV10": {"on_each_member's_sign": {"agree": 3, "disagree": 0}, "on_each_pair's_order": {"agree": 3, "disagree": 0}, "mean_difference": -0.0767, "mean_absolute_difference_as_percent_of_the_mean_size": 5.3, "mean_absolute_difference_in_changes_between_members_as_percent_of_their_mean_size": 8.0}, "ωB97M-V against r²SCAN+rVV10": {"on_each_member's_sign": {"agree": 3, "disagree": 0}, "on_each_pair's_order": {"agree": 3, "disagree": 0}, "mean_difference": -0.0133, "mean_absolute_difference_as_percent_of_the_mean_size": 4.6, "mean_absolute_difference_in_changes_between_members_as_percent_of_their_mean_size": 18.4}, "CCSD(T) on a cluster against r²SCAN+rVV10": {"on_each_member's_sign": {"agree": 3, "disagree": 0}, "on_each_pair's_order": {"agree": 3, "disagree": 0}, "mean_difference": -0.00333, "mean_absolute_difference_as_percent_of_the_mean_size": 8.1, "mean_absolute_difference_in_changes_between_members_as_percent_of_their_mean_size": 36.8}, "RPBE against r²SCAN+rVV10": {"on_each_member's_sign": {"agree": 3, "disagree": 0}, "on_each_pair's_order": {"agree": 3, "disagree": 0}, "mean_difference": -0.273, "mean_absolute_difference_as_percent_of_the_mean_size": 18.9, "mean_absolute_difference_in_changes_between_members_as_percent_of_their_mean_size": 23.0}}}, {"quantity": "the saddle's energy from the gas, in eV", "methods_and_checks": ["Plane-wave PAW DFT on slabs in the DFT code, with no zero-point terms. A learned potential proposed the structures, r²SCAN+rVV10 converged them, and any other method is a single point on those. This sort of step missed our check against measurements. Against 4 measured apparent activation energies, of silanes with silica's OH and of water with Al–CH₃, with zero-point terms added, r²SCAN+rVV10 was off by 0.27 eV on average (31% of their mean size), and too low in 2. On the same structures the error was 0.26 eV (30%) in HSE06-D3(BJ), 0.28 eV (33%) in rev-vdW-DF2, 0.48 eV (56%) in RPBE. Of 5 differences over 0.3 eV between those cases, r²SCAN+rVV10 had the right sign in 3, and was off by 0.45 eV (55%) on average. One reference was measured in supercritical CO₂, and one is our slope through two measured rates. No barrier of a metal precursor, or on a nitride, was checked. As a rough test of energies, one molecule's ligand exchanges in r²SCAN+rVV10 released this share of a whole cycle's measured heat, which includes the film's condensation: 72% for Al₂O₃. RPBE has no dispersion term, so can put a state that dispersion binds, as it does a large adsorbed molecule, far too high. The methods' agreement is therefore also counted without it. A value “on a cluster” is a hybrid's on the slab, corrected to the named method on a cluster that is cut from it, and so isn't independent of that hybrid's."], "members": [{"member": "Al (monomer)", "note": "Its own record lists a doubt. Its saddle is very loose, or another motion's.", "r²SCAN+rVV10": -0.98, "CCSD(T) on a cluster": -0.95, "HSE06-D3(BJ)": -1.17, "rev-vdW-DF2": -0.84, "RPBE": 0.17, "ωB97M-V": -0.98}, {"member": "B", "note": "Its own record lists a doubt. Its saddle is very loose, or another motion's.", "r²SCAN+rVV10": -0.76, "CCSD(T) on a cluster": -0.64, "HSE06-D3(BJ)": -0.9, "rev-vdW-DF2": -0.68, "RPBE": 0.15, "ωB97M-V": -0.74}, {"member": "Sb", "note": "The path rises with no saddle."}], "agreement": {"margin": 0.03, "all methods but CCSD(T) on a cluster and RPBE": {"on_each_member's_sign": {"agree": 2, "disagree": 0}, "on_each_pair's_order": {"agree": 1, "disagree": 0}}, "all methods": {"on_each_member's_sign": {"agree": 0, "disagree": 2}, "on_each_pair's_order": {"agree": 0, "disagree": 0, "too_close_to_tell": 1}}, "HSE06-D3(BJ) against r²SCAN+rVV10": {"on_each_member's_sign": {"agree": 2, "disagree": 0}, "on_each_pair's_order": {"agree": 1, "disagree": 0}, "mean_difference": -0.165, "mean_absolute_difference_as_percent_of_the_mean_size": 19.0, "mean_absolute_difference_in_changes_between_members_as_percent_of_their_mean_size": 22.7}, "rev-vdW-DF2 against r²SCAN+rVV10": {"on_each_member's_sign": {"agree": 2, "disagree": 0}, "on_each_pair's_order": {"agree": 1, "disagree": 0}, "mean_difference": 0.11, "mean_absolute_difference_as_percent_of_the_mean_size": 12.6, "mean_absolute_difference_in_changes_between_members_as_percent_of_their_mean_size": 27.3}, "ωB97M-V against r²SCAN+rVV10": {"on_each_member's_sign": {"agree": 2, "disagree": 0}, "on_each_pair's_order": {"agree": 1, "disagree": 0}, "mean_difference": 0.01, "mean_absolute_difference_as_percent_of_the_mean_size": 1.1, "mean_absolute_difference_in_changes_between_members_as_percent_of_their_mean_size": 9.1}, "CCSD(T) on a cluster against r²SCAN+rVV10": {"on_each_member's_sign": {"agree": 2, "disagree": 0}, "on_each_pair's_order": {"agree": 1, "disagree": 0}, "mean_difference": 0.075, "mean_absolute_difference_as_percent_of_the_mean_size": 8.6, "mean_absolute_difference_in_changes_between_members_as_percent_of_their_mean_size": 40.9}, "RPBE against r²SCAN+rVV10": {"on_each_member's_sign": {"agree": 0, "disagree": 2}, "on_each_pair's_order": {"agree": 0, "disagree": 0, "too_close_to_tell": 1}, "mean_difference": 1.03, "mean_absolute_difference_as_percent_of_the_mean_size": 118.4, "mean_absolute_difference_in_changes_between_members_as_percent_of_their_mean_size": 109.1}}}, {"quantity": "the adsorption energy, in eV", "methods_and_checks": ["Plane-wave PAW DFT on slabs in the DFT code, with no zero-point terms. A learned potential proposed the structures, r²SCAN+rVV10 converged them, and any other method is a single point on those. This sort of step missed our check against measurements. Against 4 measured apparent activation energies, of silanes with silica's OH and of water with Al–CH₃, with zero-point terms added, r²SCAN+rVV10 was off by 0.27 eV on average (31% of their mean size), and too low in 2. On the same structures the error was 0.26 eV (30%) in HSE06-D3(BJ), 0.28 eV (33%) in rev-vdW-DF2, 0.48 eV (56%) in RPBE. Of 5 differences over 0.3 eV between those cases, r²SCAN+rVV10 had the right sign in 3, and was off by 0.45 eV (55%) on average. One reference was measured in supercritical CO₂, and one is our slope through two measured rates. No barrier of a metal precursor, or on a nitride, was checked. As a rough test of energies, one molecule's ligand exchanges in r²SCAN+rVV10 released this share of a whole cycle's measured heat, which includes the film's condensation: 72% for Al₂O₃. RPBE has no dispersion term, so can put a state that dispersion binds, as it does a large adsorbed molecule, far too high. The methods' agreement is therefore also counted without it. A value “on a cluster” is a hybrid's on the slab, corrected to the named method on a cluster that is cut from it, and so isn't independent of that hybrid's."], "members": [{"member": "Al (monomer)", "note": "Its own record lists a doubt.", "r²SCAN+rVV10": -2.4, "CCSD(T) on a cluster": -2.36, "HSE06-D3(BJ)": -2.56, "rev-vdW-DF2": -2.18, "RPBE": -1.35, "ωB97M-V": -2.37}, {"member": "B", "note": "Its own record lists a doubt.", "r²SCAN+rVV10": -1.67, "CCSD(T) on a cluster": -1.73, "HSE06-D3(BJ)": -1.82, "rev-vdW-DF2": -1.53, "RPBE": -0.58, "ωB97M-V": -1.73}, {"member": "Sb", "note": "Its own record lists a doubt. Its path starts with one bond already parted, for which no saddle was located.", "r²SCAN+rVV10": -1.31, "CCSD(T) on a cluster": -1.29, "HSE06-D3(BJ)": -1.49, "rev-vdW-DF2": -1.18, "RPBE": -0.08, "ωB97M-V": -1.31}], "agreement": {"margin": 0.03, "all methods but CCSD(T) on a cluster and RPBE": {"on_each_member's_sign": {"agree": 3, "disagree": 0}, "on_each_pair's_order": {"agree": 3, "disagree": 0}}, "all methods": {"on_each_member's_sign": {"agree": 3, "disagree": 0}, "on_each_pair's_order": {"agree": 3, "disagree": 0}}, "HSE06-D3(BJ) against r²SCAN+rVV10": {"on_each_member's_sign": {"agree": 3, "disagree": 0}, "on_each_pair's_order": {"agree": 3, "disagree": 0}, "mean_difference": -0.163, "mean_absolute_difference_as_percent_of_the_mean_size": 9.1, "mean_absolute_difference_in_changes_between_members_as_percent_of_their_mean_size": 2.8}, "rev-vdW-DF2 against r²SCAN+rVV10": {"on_each_member's_sign": {"agree": 3, "disagree": 0}, "on_each_pair's_order": {"agree": 3, "disagree": 0}, "mean_difference": 0.163, "mean_absolute_difference_as_percent_of_the_mean_size": 9.1, "mean_absolute_difference_in_changes_between_members_as_percent_of_their_mean_size": 8.3}, "ωB97M-V against r²SCAN+rVV10": {"on_each_member's_sign": {"agree": 3, "disagree": 0}, "on_each_pair's_order": {"agree": 3, "disagree": 0}, "mean_difference": -0.01, "mean_absolute_difference_as_percent_of_the_mean_size": 1.7, "mean_absolute_difference_in_changes_between_members_as_percent_of_their_mean_size": 8.3}, "CCSD(T) on a cluster against r²SCAN+rVV10": {"on_each_member's_sign": {"agree": 3, "disagree": 0}, "on_each_pair's_order": {"agree": 3, "disagree": 0}, "mean_difference": 0.0, "mean_absolute_difference_as_percent_of_the_mean_size": 2.2, "mean_absolute_difference_in_changes_between_members_as_percent_of_their_mean_size": 9.2}, "RPBE against r²SCAN+rVV10": {"on_each_member's_sign": {"agree": 3, "disagree": 0}, "on_each_pair's_order": {"agree": 3, "disagree": 0}, "mean_difference": 1.12, "mean_absolute_difference_as_percent_of_the_mean_size": 62.6, "mean_absolute_difference_in_changes_between_members_as_percent_of_their_mean_size": 16.5}}}, {"quantity": "the reaction energy, in eV", "methods_and_checks": ["Plane-wave PAW DFT on slabs in the DFT code, with no zero-point terms. A learned potential proposed the structures, r²SCAN+rVV10 converged them, and any other method is a single point on those. This sort of step missed our check against measurements. Against 4 measured apparent activation energies, of silanes with silica's OH and of water with Al–CH₃, with zero-point terms added, r²SCAN+rVV10 was off by 0.27 eV on average (31% of their mean size), and too low in 2. On the same structures the error was 0.26 eV (30%) in HSE06-D3(BJ), 0.28 eV (33%) in rev-vdW-DF2, 0.48 eV (56%) in RPBE. Of 5 differences over 0.3 eV between those cases, r²SCAN+rVV10 had the right sign in 3, and was off by 0.45 eV (55%) on average. One reference was measured in supercritical CO₂, and one is our slope through two measured rates. No barrier of a metal precursor, or on a nitride, was checked. As a rough test of energies, one molecule's ligand exchanges in r²SCAN+rVV10 released this share of a whole cycle's measured heat, which includes the film's condensation: 72% for Al₂O₃. RPBE has no dispersion term, so can put a state that dispersion binds, as it does a large adsorbed molecule, far too high. The methods' agreement is therefore also counted without it. A value “on a cluster” is a hybrid's on the slab, corrected to the named method on a cluster that is cut from it, and so isn't independent of that hybrid's."], "members": [{"member": "Al (monomer)", "note": "Its own record lists a doubt.", "r²SCAN+rVV10": -0.92, "HSE06-D3(BJ)": -1.12, "rev-vdW-DF2": -0.79, "RPBE": 0.1, "ωB97M-V": -0.99}, {"member": "B", "note": "Its own record lists a doubt.", "r²SCAN+rVV10": -0.76, "CCSD(T) on a cluster": -0.84, "HSE06-D3(BJ)": -0.88, "rev-vdW-DF2": -0.74, "RPBE": -0.34, "ωB97M-V": -0.82}, {"member": "Sb", "note": "Its own record lists a doubt.", "r²SCAN+rVV10": 0.21, "HSE06-D3(BJ)": 0.04, "rev-vdW-DF2": 0.26, "RPBE": 0.75, "ωB97M-V": 0.13}], "agreement": {"margin": 0.03, "all methods but RPBE and CCSD(T) on a cluster": {"on_each_member's_sign": {"agree": 3, "disagree": 0}, "on_each_pair's_order": {"agree": 3, "disagree": 0}}, "all methods": {"on_each_member's_sign": {"agree": 2, "disagree": 1}, "on_each_pair's_order": {"agree": 2, "disagree": 1}}, "HSE06-D3(BJ) against r²SCAN+rVV10": {"on_each_member's_sign": {"agree": 3, "disagree": 0}, "on_each_pair's_order": {"agree": 3, "disagree": 0}, "mean_difference": -0.163, "mean_absolute_difference_as_percent_of_the_mean_size": 25.9, "mean_absolute_difference_in_changes_between_members_as_percent_of_their_mean_size": 7.1}, "rev-vdW-DF2 against r²SCAN+rVV10": {"on_each_member's_sign": {"agree": 3, "disagree": 0}, "on_each_pair's_order": {"agree": 3, "disagree": 0}, "mean_difference": 0.0667, "mean_absolute_difference_as_percent_of_the_mean_size": 10.6, "mean_absolute_difference_in_changes_between_members_as_percent_of_their_mean_size": 9.7}, "ωB97M-V against r²SCAN+rVV10": {"on_each_member's_sign": {"agree": 3, "disagree": 0}, "on_each_pair's_order": {"agree": 3, "disagree": 0}, "mean_difference": -0.07, "mean_absolute_difference_as_percent_of_the_mean_size": 11.1, "mean_absolute_difference_in_changes_between_members_as_percent_of_their_mean_size": 1.8}, "RPBE against r²SCAN+rVV10": {"on_each_member's_sign": {"agree": 2, "disagree": 1}, "on_each_pair's_order": {"agree": 2, "disagree": 1}, "mean_difference": 0.66, "mean_absolute_difference_as_percent_of_the_mean_size": 104.8, "mean_absolute_difference_in_changes_between_members_as_percent_of_their_mean_size": 53.1}}}]}